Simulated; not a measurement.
{"material": "La₀.₅Bi₀.₅AlO₃/LaAl₀.₇₅Sc₀.₂₅O₃ on NdGaO₃(001)", "family": "junctions of perovskite oxides", "design": {"substrate": "NdGaO3", "face": "001", "first": "La0.5Bi0.5AlO3", "second": "LaAl0.75Sc0.25O3"}, "junction": "La₀.₅Bi₀.₅AlO₃/LaAl₀.₇₅Sc₀.₂₅O₃ on NdGaO₃(001)", "structure": "perovskite", "substrate": "NdGaO₃", "face": "(001)", "method": {"program": "dft", "version": "0.2.0 for most permittivities and relaxations of superlattices", "settings": "PAW at 520 eV. Each layer is relaxed in r²SCAN as a strained bulk crystal. Its band edges are those of a dielectric-dependent hybrid, which is PBE0 with its share of exact exchange set once to the inverse of the layer's electronic permittivity in r²SCAN. r²SCAN adds the shifts from a finer k-mesh and from spin–orbit coupling. The potentials at the atoms of an r²SCAN superlattice line up the two layers, whose middles are held while the interfaces relax, and the barriers are the mean of its two interfaces'."}, "check_against_measurements": {"summary": "The barrier for holes was compared with five measured junctions (Schafranek et al., 2011; Treske et al., 2015; Baniecki et al., 2017; Kim et al., 2019; Hoffmann et al., 2026), which are too few for a verdict. Two of the five are photoemission values that their authors think 0.3 and 0.4 eV too small, and two more junctions were left out since laboratories disagree. Its mean error was 0.58 eV in a value, more than the measured values' mean size of 0.34 eV, and 0.43 eV in a change between two junctions, which beats predicting no change (0.73 eV) only through one of the five. Two barriers calculated as 1.1 eV were measured as 0.16 and 0.30 eV, and one calculated as −0.54 eV as 0.15 eV. HSE06, which hadn't been chosen beforehand, did better on the same five, with 0.37 eV in a value and 0.16 eV in a change. The barrier for electrons did worse than predicting no change, with a mean error of 1.2 eV on six junctions, whose values were derived from valence offsets and gaps, or from tunnelling fits that their authors call underestimates (Kim et al., 2017 and 2019; Cho et al., 2021). Alloys and the gaps are unchecked.", "properties": {"barrier for holes": {"bar": "missed, with too few cases, an error in a change of 0.43 eV, against a bar of 0.35 and 0.73 for predicting no change, and an error in a value of 0.58 eV, against a bar of 0.17", "least_change_taken_as_resolved": "0.75 eV"}}, "failed": {"barrier for electrons": "an error in a change of 0.83 eV, against a bar of 0.13 and 0.27 for predicting no change"}}, "warnings": "An alloy is one small ordered cell, the interfaces are undoped, and the atoms don't vibrate. Whether a layer could be grown, or would relax its strain, separate or take another structure, is untested. Each bulk layer keeps a centre of inversion, so a ferroelectric is calculated unpolarised. The superlattice's free planes can polarise. In five junctions with a titanate, barring their moves in the plane changed the r²SCAN line-up by up to 0.05 eV. Relaxed in the DFT code's r²SCAN, eleven alloys' lattice constants lay from 0.1% below to 0.8% above the interpolated ones, so an alloy's strains can be out by that much. Two B cations in equal amounts are in rock-salt order, whose gap may be far from a random alloy's. The layers share an AO plane at one interface and a BO₂ plane at the other, and the barriers are the mean of the two. Those planes leave no charge even where the cations' valences differ, so any electron gas is left out.", "definitions": "The barrier for electrons is the second layer's conduction edge less the first's, and that for holes is the first's valence edge less the second's. Of the four methods, the last is the result, and the only one that the check against measurements speaks of. The substrate only sets the lattice in the plane. Strain is positive under tension, against a lattice that in an alloy is interpolated linearly between calculated ones.", "barriers_from_the_first_layer_into_the_second_eV": {"r²SCAN": {"electrons": 0.332, "holes": 0.06}, "HSE06": {"electrons": 0.442, "holes": 0.178}, "dielectric-dependent hybrid": {"electrons": 0.51, "holes": 0.283}, "that hybrid with spin–orbit coupling": {"electrons": 1.207, "holes": 0.248}}, "calculated_alignment": "straddling (type I)", "layers": [{"material": "La₀.₅Bi₀.₅AlO₃", "is_an_ordered_model_of_an_alloy": true, "strains_along_the_cell_vectors_in_the_plane_percent": [2.13, 2.13], "principal_strains_in_the_plane_percent": [2.13, 2.13], "strain_along_the_growth_percent": -1.3, "mean_bonds_A": {"Al–O": 1.922}, "mean_B_O_B_angles_degrees": {"in the plane": 168.4, "across the plane": 170.3}, "electronic_permittivity_r2scan": 4.95, "share_of_exact_exchange": 0.202, "orbitals_of_the_edges_r2scan": {"valence": {"O 2p": 0.898, "La 5d": 0.008, "Bi 6s": 0.073, "Bi 6p": 0.011}, "conduction": {"O 2s": 0.118, "O 2p": 0.078, "Al 3p": 0.023, "La 5s": 0.01, "La 6s": 0.036, "La 5d": 0.019, "La 4f": 0.028, "Bi 6s": 0.019, "Bi 6p": 0.665}}, "gap_eV": {"r²SCAN": 4.128, "HSE06": 4.856, "dielectric-dependent hybrid": 5.191, "that hybrid with spin–orbit coupling": 4.522}, "structure_before_relaxing_A": {"symbols": ["O", "O", "O", "O", "O", "O", "O", "O", "O", "O", "O", "O", "Al", "Al", "Al", "Al", "La", "Bi", "La", "Bi"], "cell": [[5.47, 0.0, 0.0], [0.0, 5.47, 0.0], [0.0, 0.0, 7.479879]], "positions": [[1.23075, 1.50425, -0.186985], [3.96575, 1.23075, 0.186985], [1.50425, 4.23925, -0.186985], [4.23925, 3.96575, 0.186985], [0.273517, 0.0, 1.86997], [2.461483, 2.735, 1.86997], [1.50425, 1.23075, 3.926925], [4.23925, 1.50425, 3.552954], [1.23075, 3.96575, 3.926925], [3.96575, 4.23925, 3.552954], [-0.273517, 0.0, 5.609909], [3.008517, 2.735, 5.609909], [0.0, 0.0, 0.0], [2.735, 2.735, 0.0], [0.0, 0.0, 3.73994], [2.735, 2.735, 3.73994], [2.735, 0.0, 1.86997], [0.0, 2.735, 1.86997], [2.735, 0.0, 5.609909], [0.0, 2.735, 5.609909]]}, "structure_after_relaxing_A": {"symbols": ["O", "O", "O", "O", "O", "O", "O", "O", "O", "O", "O", "O", "Al", "Al", "Al", "Al", "La", "Bi", "La", "Bi"], "cell": [[5.47, 0.0, 0.0], [0.0, 5.47, 0.0], [0.0, -1.2e-05, 7.476877]], "positions": [[1.384693, 1.354902, 7.281059], [4.085331, 1.354942, 0.195807], [1.384669, 4.115046, 7.281071], [4.085307, 4.115086, 0.195819], [0.245284, -3e-06, 1.869219], [2.66207, 2.734997, 1.869219], [1.384669, 1.354936, 3.934246], [4.085307, 1.354908, 3.54262], [1.384693, 4.11508, 3.934258], [4.085331, 4.115052, 3.542632], [5.224716, -9e-06, 5.607658], [2.80793, 2.734991, 5.607658], [0.0, 0.0, 0.0], [2.735, 2.735, 0.0], [0.0, -6e-06, 3.738439], [2.735, 2.734994, 3.738439], [2.656579, -3e-06, 1.869219], [-0.387059, 2.734997, 1.869219], [2.813421, -9e-06, 5.607658], [0.387059, 2.734991, 5.607658]]}}, {"material": "LaAl₀.₇₅Sc₀.₂₅O₃", "is_an_ordered_model_of_an_alloy": true, "strains_along_the_cell_vectors_in_the_plane_percent": [0.27, 0.27], "principal_strains_in_the_plane_percent": [0.27, 0.27], "strain_along_the_growth_percent": 0.06, "mean_bonds_A": {"Al–O": 1.921, "Sc–O": 2.056}, "mean_B_O_B_angles_degrees": {"in the plane": 162.7, "across the plane": 165.1}, "electronic_permittivity_r2scan": 4.49, "share_of_exact_exchange": 0.223, "orbitals_of_the_edges_r2scan": {"valence": {"O 2p": 0.931, "La 5p": 0.009, "La 5d": 0.046, "La 4f": 0.009}, "conduction": {"O 2s": 0.048, "O 2p": 0.044, "Sc 3d": 0.006, "La 5d": 0.782, "La 4f": 0.119}}, "gap_eV": {"r²SCAN": 4.519, "HSE06": 5.476, "dielectric-dependent hybrid": 5.984, "that hybrid with spin–orbit coupling": 5.977}, "structure_before_relaxing_A": {"symbols": ["O", "O", "O", "O", "O", "O", "O", "O", "O", "O", "O", "O", "Al", "Al", "Al", "Sc", "La", "La", "La", "La"], "cell": [[5.47, 0.0, 0.0], [0.0, 5.47, 0.0], [0.0, 0.0, 7.702299]], "positions": [[1.23075, 1.50425, -0.192546], [3.96575, 1.23075, 0.192546], [1.50425, 4.23925, -0.192546], [4.23925, 3.96575, 0.192546], [0.273516, 0.0, 1.925575], [2.461484, 2.735, 1.925575], [1.23075, 1.50425, 4.043695], [3.96575, 1.23075, 3.658604], [1.50425, 4.23925, 4.043695], [4.23925, 3.96575, 3.658604], [-0.273516, 0.0, 5.776724], [3.008516, 2.735, 5.776724], [0.0, 0.0, 0.0], [2.735, 2.735, 0.0], [0.0, 0.0, 3.85115], [2.735, 2.735, 3.85115], [2.735, 0.0, 1.925575], [0.0, 2.735, 1.925575], [2.735, 0.0, 5.776724], [0.0, 2.735, 5.776724]]}, "structure_after_relaxing_A": {"symbols": ["O", "O", "O", "O", "O", "O", "O", "O", "O", "O", "O", "O", "Al", "Al", "Al", "Sc", "La", "La", "La", "La"], "cell": [[5.47, 0.0, 0.0], [0.0, 5.47, 0.0], [-0.00372, 0.055046, 7.7197]], "positions": [[1.436726, 1.338339, 7.49743], [4.188642, 1.444112, 0.098116], [1.277639, 4.080934, 7.621584], [4.029554, 4.186706, 0.22227], [0.235339, 0.117126, 1.901301], [2.506707, 2.657793, 1.828388], [1.055729, 1.579666, 4.070471], [3.915035, 1.081846, 3.750436], [1.551245, 4.4432, 3.969264], [4.410551, 3.945379, 3.649229], [5.230941, -0.062081, 5.818399], [2.959574, 2.867253, 5.891312], [-0.0, -0.0, -0.0], [2.735, 2.735, -0.0], [-0.00186, 0.027523, 3.85985], [2.73314, 2.762523, 3.85985], [2.729309, 0.004679, 1.885294], [0.008838, 2.711464, 1.870374], [2.736971, 0.050367, 5.834406], [-0.012558, 2.813581, 5.849326]]}}], "superlattice": {"thicknesses_A": {"La₀.₅Bi₀.₅AlO₃": 20.6, "LaAl₀.₇₅Sc₀.₂₅O₃": 25.1}, "atoms_held": [1, 3, 6, 8, 11, 14, 17, 20, 23, 26, 29, 31, 34, 36, 39, 42, 45, 48, 51, 53, 56, 59, 63, 66, 70, 73, 76, 79, 82, 85, 89, 92, 95, 98, 102, 105, 108, 111, 115, 118], "structure_before_relaxing_A": {"symbols": ["O", "O", "O", "O", "O", "O", "O", "O", "O", "O", "O", "O", "O", "O", "O", "O", "O", "O", "O", "O", "O", "O", "O", "O", "O", "O", "O", "O", "O", "O", "O", "O", "O", "Al", "Al", "Al", "Al", "Al", "Al", "Al", "Al", "Al", "Al", "Al", "La", "La", "La", "Bi", "Bi", "Bi", "La", "La", "Bi", "Bi", "Bi", "O", "O", "O", "O", "O", "O", "O", "O", "O", "O", "O", "O", "O", "O", "O", "O", "O", "O", "O", "O", "O", "O", "O", "O", "O", "O", "O", "O", "O", "O", "O", "O", "O", "O", "O", "O", "O", "O", "O", "Al", "Al", "Al", "Al", "Al", "Al", "Al", "Al", "Al", "Al", "Sc", "Sc", "Sc", "La", "La", "La", "La", "La", "La", "La", "La", "La", "La", "La", "La", "La"], "cell": [[5.47, 0.0, 0.0], [0.0, 5.47, 0.0], [-0.01209, 0.178866, 45.650437]], "positions": [[1.372603, 1.53378, 45.454618], [1.384693, 1.354902, 7.281059], [1.384693, 1.35489, 14.757936], [4.085331, 1.35493, 7.672684], [4.085331, 1.354918, 15.149561], [1.372579, 4.293924, 45.45463], [1.384669, 4.115046, 7.281071], [1.384669, 4.115034, 14.757948], [4.085307, 4.115074, 7.672696], [4.085307, 4.115062, 15.149573], [0.245284, 5.469997, 1.869219], [0.245284, 5.469985, 9.346096], [0.245284, 5.469973, 16.822973], [2.66207, 2.734997, 1.869219], [2.66207, 2.734985, 9.346096], [2.66207, 2.734973, 16.822973], [1.384669, 1.354936, 3.934246], [1.384669, 1.354924, 11.411123], [1.384669, 1.354912, 18.888], [4.085307, 1.354908, 3.54262], [4.085307, 1.354896, 11.019497], [4.085307, 1.354884, 18.496374], [1.384693, 4.11508, 3.934258], [1.384693, 4.115068, 11.411135], [1.384693, 4.115056, 18.888012], [4.085331, 4.115052, 3.542632], [4.085331, 4.11504, 11.019509], [4.085331, 4.115028, 18.496386], [5.224716, 5.469991, 5.607658], [5.224716, 5.469979, 13.084535], [2.80793, 2.734991, 5.607658], [2.80793, 2.734979, 13.084535], [2.80793, 2.734967, 20.561412], [0.0, 0.0, -0.0], [0.0, 5.469988, 7.476877], [0.0, 5.469976, 14.953754], [2.735, 2.734988, 7.476877], [2.735, 2.734976, 14.953754], [0.0, 5.469994, 3.738439], [0.0, 5.469982, 11.215316], [0.0, 5.46997, 18.692193], [2.735, 2.734994, 3.738439], [2.735, 2.734982, 11.215316], [2.735, 2.73497, 18.692193], [2.656579, 5.469997, 1.869219], [2.656579, 5.469985, 9.346096], [2.656579, 5.469973, 16.822973], [5.082941, 2.734997, 1.869219], [5.082941, 2.734985, 9.346096], [5.082941, 2.734973, 16.822973], [2.813421, 5.469991, 5.607658], [2.813421, 5.469979, 13.084535], [0.387059, 2.734991, 5.607658], [0.387059, 2.734979, 13.084535], [0.387059, 2.734967, 20.561412], [1.439516, 1.297022, 22.269067], [1.435796, 1.352068, 29.988767], [1.432076, 1.407114, 37.708467], [4.187712, 1.457841, 22.589453], [4.183992, 1.512887, 30.309153], [4.180272, 1.567933, 38.028853], [4.188642, 1.444112, 0.098116], [1.280429, 4.039617, 22.393221], [1.276709, 4.094663, 30.112921], [1.272989, 4.149709, 37.832621], [4.028624, 4.200435, 22.713607], [4.024904, 4.255481, 30.433307], [4.021184, 4.310527, 38.153007], [4.029554, 4.186706, 0.22227], [0.234409, 0.130855, 24.392638], [0.230689, 0.185901, 32.112338], [0.226969, 0.240947, 39.832038], [2.505777, 2.671522, 24.319725], [2.502057, 2.726568, 32.039425], [2.498337, 2.781614, 39.759125], [1.054799, 1.593395, 26.561808], [1.051079, 1.648441, 34.281508], [1.047359, 1.703487, 42.001208], [3.914105, 1.095575, 26.241773], [3.910385, 1.150621, 33.961473], [3.906665, 1.205667, 41.681173], [1.550315, 4.456929, 26.460601], [1.546595, 4.511975, 34.180301], [1.542875, 4.567021, 41.900001], [4.409621, 3.959108, 26.140566], [4.405901, 4.014154, 33.860266], [4.402181, 4.0692, 41.579966], [5.233731, 5.366602, 20.590036], [5.230011, 5.421648, 28.309736], [5.226291, 5.476694, 36.029436], [5.222571, 5.53174, 43.749136], [2.958644, 2.880982, 28.382649], [2.954924, 2.936028, 36.102349], [2.951204, 2.991074, 43.822049], [-0.00093, 5.483729, 22.491337], [-0.00465, 5.538775, 30.211037], [-0.00837, 5.593821, 37.930737], [2.73407, 2.748729, 22.491337], [2.73035, 2.803775, 30.211037], [2.72663, 2.858821, 37.930737], [2.735, 2.735, -0.0], [-0.00279, 5.511252, 26.351187], [-0.00651, 5.566298, 34.070887], [-0.01023, 5.621344, 41.790587], [2.73221, 2.776252, 26.351187], [2.72849, 2.831298, 34.070887], [2.72477, 2.886344, 41.790587], [2.728379, 5.488408, 24.376631], [2.724659, 5.543454, 32.096331], [2.720939, 5.5985, 39.816031], [0.007908, 2.725193, 24.361711], [0.004188, 2.780239, 32.081411], [0.000468, 2.835285, 39.801111], [2.739761, 5.47905, 20.606043], [2.736041, 5.534096, 28.325743], [2.732321, 5.589142, 36.045443], [2.728601, 0.174188, 43.765143], [5.456512, 2.82731, 28.340663], [5.452792, 2.882356, 36.060363], [5.449072, 2.937402, 43.780063]]}, "structure_after_relaxing_A": {"symbols": ["O", "O", "O", "O", "O", "O", "O", "O", "O", "O", "O", "O", "O", "O", "O", "O", "O", "O", "O", "O", "O", "O", "O", "O", "O", "O", "O", "O", "O", "O", "O", "O", "O", "Al", "Al", "Al", "Al", "Al", "Al", "Al", "Al", "Al", "Al", "Al", "La", "La", "La", "Bi", "Bi", "Bi", "La", "La", "Bi", "Bi", "Bi", "O", "O", "O", "O", "O", "O", "O", "O", "O", "O", "O", "O", "O", "O", "O", "O", "O", "O", "O", "O", "O", "O", "O", "O", "O", "O", "O", "O", "O", "O", "O", "O", "O", "O", "O", "O", "O", "O", "O", "Al", "Al", "Al", "Al", "Al", "Al", "Al", "Al", "Al", "Al", "Sc", "Sc", "Sc", "La", "La", "La", "La", "La", "La", "La", "La", "La", "La", "La", "La", "La"], "cell": [[5.47, 0.0, 0.0], [0.0, 5.47, 0.0], [-0.01209, 0.178866, 45.650437]], "positions": [[1.403429, 1.49987, 45.463676], [1.384693, 1.354902, 7.281059], [1.360036, 1.346432, 14.755812], [4.085331, 1.35493, 7.672684], [4.03484, 1.302813, 15.120047], [1.317434, 4.260378, 45.461082], [1.384669, 4.115046, 7.281071], [1.335929, 4.075358, 14.801482], [4.085307, 4.115074, 7.672696], [4.083546, 4.104661, 15.171388], [0.251272, 5.611482, 1.871858], [0.245284, 5.469985, 9.346096], [0.246298, 5.354053, 16.831424], [2.458967, 2.712957, 1.866771], [2.66207, 2.734985, 9.346096], [2.45531, 2.720827, 16.832304], [1.348855, 1.378774, 3.912489], [1.384669, 1.354924, 11.411123], [1.371812, 1.336292, 18.913301], [4.09753, 1.387003, 3.515563], [4.085307, 1.354896, 11.019497], [4.03317, 1.298115, 18.603312], [1.355025, 4.120265, 3.920527], [1.384693, 4.115068, 11.411135], [1.331974, 4.073884, 18.836295], [4.026646, 4.180719, 3.577427], [4.085331, 4.11504, 11.019509], [4.086145, 4.099143, 18.477336], [5.225082, 5.528127, 5.615072], [5.224716, 5.469979, 13.084535], [2.792992, 2.721359, 5.594593], [2.80793, 2.734979, 13.084535], [2.762907, 2.826195, 20.581061], [0.002088, -0.045589, -0.032635], [0.0, 5.469988, 7.476877], [-0.02398, 5.531206, 14.928026], [2.735, 2.734988, 7.476877], [2.810851, 2.714784, 14.981487], [-0.01928, 5.403172, 3.767265], [0.0, 5.469982, 11.215316], [-0.016037, 5.53785, 18.743818], [2.800215, 2.758612, 3.708931], [2.735, 2.734982, 11.215316], [2.806918, 2.721972, 18.681055], [2.744356, 5.423318, 1.843951], [2.656579, 5.469985, 9.346096], [2.75963, 5.541686, 16.841167], [5.498699, 2.411944, 1.895358], [5.082941, 2.734985, 9.346096], [5.544956, 3.089559, 16.827539], [2.808004, 5.441959, 5.597174], [2.813421, 5.469979, 13.084535], [0.395273, 2.657143, 5.609125], [0.387059, 2.734979, 13.084535], [0.394857, 2.842277, 20.568171], [1.397421, 1.326408, 22.255167], [1.435796, 1.352068, 29.988767], [1.430818, 1.408452, 37.717583], [4.105131, 1.385838, 22.591269], [4.183992, 1.512887, 30.309153], [4.176299, 1.564127, 38.044528], [4.184468, 1.44581, 0.188835], [1.295713, 4.056444, 22.353569], [1.276709, 4.094663, 30.112921], [1.273276, 4.150658, 37.813867], [4.031174, 4.168657, 22.697402], [4.024904, 4.255481, 30.433307], [4.022006, 4.308776, 38.146652], [4.017645, 4.204312, 0.14403], [0.239612, 0.114619, 24.366344], [0.230689, 0.185901, 32.112338], [0.239314, 0.205853, 39.831391], [2.49591, 2.689694, 24.299002], [2.502057, 2.726568, 32.039425], [2.48845, 2.817248, 39.76012], [1.054638, 1.588615, 26.541738], [1.051079, 1.648441, 34.281508], [1.043281, 1.710581, 41.976511], [3.91407, 1.087564, 26.220353], [3.910385, 1.150621, 33.961473], [3.909078, 1.212061, 41.625671], [1.551789, 4.45368, 26.463478], [1.546595, 4.511975, 34.180301], [1.53632, 4.566083, 41.946686], [4.415569, 3.949792, 26.118649], [4.405901, 4.014154, 33.860266], [4.400433, 4.073559, 41.61168], [5.250988, 5.34415, 20.593516], [5.226621, 5.422253, 28.302926], [5.226291, 5.476694, 36.029436], [5.203015, 5.615913, 43.743587], [2.96079, 2.874953, 28.374974], [2.954924, 2.936028, 36.102349], [2.974946, 2.89134, 43.828654], [-0.015296, 5.490988, 22.466825], [-0.00465, 5.538775, 30.211037], [-0.00756, 5.588236, 37.93037], [2.794887, 2.740326, 22.463837], [2.73035, 2.803775, 30.211037], [2.722697, 2.863404, 37.93133], [2.732007, 2.757595, 0.022847], [-0.001218, 5.504253, 26.337472], [-0.00651, 5.566298, 34.070887], [-0.013271, 5.628448, 41.786817], [2.733376, 2.772644, 26.335306], [2.72849, 2.831298, 34.070887], [2.725011, 2.886567, 41.794352], [2.73478, 5.475866, 24.37216], [2.724659, 5.543454, 32.096331], [2.717245, 5.595754, 39.806827], [0.011709, 2.712521, 24.315747], [0.004188, 2.780239, 32.081411], [-0.006622, 2.83552, 39.810034], [2.816645, 5.501415, 20.603157], [2.735865, 5.533654, 28.323412], [2.732321, 5.589142, 36.045443], [2.720784, 0.194239, 43.757774], [5.459841, 2.825438, 28.328074], [5.452792, 2.882356, 36.060363], [5.450519, 2.931884, 43.791712]]}}, "run_times": ["r²SCAN relaxation of a strained layer in the DFT code, 4 runs (20 atoms): 48 to 144 s each on 16 vCPUs (Intel Xeon).", "r²SCAN bands and permittivity of a strained layer in the DFT code, 2 runs (20 atoms): 87 to 180 s each on 16 vCPUs (Intel Xeon).", "r²SCAN, HSE06, dielectric-dependent hybrid and spin–orbit levels of a strained layer in the DFT code, 2 runs (20 atoms): 163 to 212 s each on 16 vCPUs (Intel Xeon).", "r²SCAN relaxation of the superlattice (120 atoms): 323 s on 16 vCPUs (Intel Xeon)."]}